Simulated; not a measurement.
{"formula": "BaGaTaO5", "space_group": "C2/c", "property": "infrared spectrum", "method": {"name": "r²SCAN, from the harmonic vibrations at Γ and the Born charges", "program": "dft", "known_error": "In our tests of r²SCAN on 200 measured infrared and Raman lines of 41 crystals, half of the frequencies were within 1.6% and nine in ten within 7%, soft ones worst, but no intensity was compared with a measurement."}, "notes": ["By symmetry, the optical modes are 9Ag + 12Bg, seen in Raman spectra alone; and 11Au + 13Bu, seen in infrared spectra alone.", "Only a few kinds of bond are examined in naming a mode's motion, so it may also stretch others.", "The lines are at their harmonic, transverse frequencies. Stability away from Γ wasn't calculated. Intensities are areas, averaged over directions and for a mole of the formula as it's written. A relative one has the largest as 100, and is null where symmetry forbids the line. Brackets give the direction of the field that is absorbed. Only the main shares of the kinetic energy are given.", "The values leave out spin–orbit coupling.", "The remaining notes are on the crystal's structure and ground state.", "In a wide-gap oxide of Ti, V, Nb, Ta, Mo or W, the gap in r²SCAN is typically 0 to 15% below the measured edge of absorption, by our tests."], "values": {"infrared_active_lines": 24, "strongest_line_cm-1": 534, "its_intensity_km_per_mol": 1617, "total_intensity_km_per_mol": 9411, "highest_polar_longitudinal_frequency_cm-1": 775, "lines": [{"frequency_cm-1": 54, "symmetry": "Bg", "relative_intensity": null, "raman_active": true, "kinetic_energy": "Ba 82%"}, {"frequency_cm-1": 56, "symmetry": "Bu (⊥ b)", "relative_intensity": 2, "raman_active": false, "kinetic_energy": "Ba 60%, Ta 29%"}, {"frequency_cm-1": 89, "symmetry": "Bg", "relative_intensity": null, "raman_active": true, "kinetic_energy": "O 60%, Ga 24%, Ba 16%"}, {"frequency_cm-1": 104, "symmetry": "Bu (⊥ b)", "relative_intensity": 13, "raman_active": false, "kinetic_energy": "Ta 67%"}, {"frequency_cm-1": 119, "symmetry": "Au (∥ b)", "relative_intensity": 0, "raman_active": false, "kinetic_energy": "Ta 63%, Ba 21%"}, {"frequency_cm-1": 124, "symmetry": "Ag", "relative_intensity": null, "raman_active": true, "kinetic_energy": "Ba 80%"}, {"frequency_cm-1": 135, "symmetry": "Bu (⊥ b)", "relative_intensity": 11, "raman_active": false, "kinetic_energy": "Ba 45%, Ga 28%"}, {"frequency_cm-1": 136, "symmetry": "Bg", "relative_intensity": null, "raman_active": true, "kinetic_energy": "Ba 85%"}, {"frequency_cm-1": 156, "symmetry": "Bu (⊥ b)", "relative_intensity": 26, "raman_active": false, "kinetic_energy": "Ta 40%, O 40%"}, {"frequency_cm-1": 174, "symmetry": "Au (∥ b)", "relative_intensity": 2, "raman_active": false, "kinetic_energy": "Ba 42%, Ta 40%, O 16%"}, {"frequency_cm-1": 196, "symmetry": "Bg", "relative_intensity": null, "raman_active": true, "kinetic_energy": "Ga 53%, O 36%"}, {"frequency_cm-1": 199, "symmetry": "Ag", "relative_intensity": null, "raman_active": true, "kinetic_energy": "Ga 53%, O 29%, Ba 17%"}, {"frequency_cm-1": 206, "symmetry": "Bu (⊥ b)", "relative_intensity": 3, "raman_active": false, "kinetic_energy": "O 47%, Ga 31%"}, {"frequency_cm-1": 216, "symmetry": "Au (∥ b)", "relative_intensity": 0, "raman_active": false, "kinetic_energy": "Ta 58%, O 40%"}, {"frequency_cm-1": 230, "symmetry": "Au (∥ b)", "relative_intensity": 9, "raman_active": false, "kinetic_energy": "O 46%, Ga 29%, Ta 21%"}, {"frequency_cm-1": 242, "symmetry": "Bg", "relative_intensity": null, "raman_active": true, "kinetic_energy": "O 73%, Ga 22%"}, {"frequency_cm-1": 252, "symmetry": "Ag", "relative_intensity": null, "raman_active": true, "kinetic_energy": "O 95%"}, {"frequency_cm-1": 253, "symmetry": "Bu (⊥ b)", "relative_intensity": 55, "raman_active": false, "kinetic_energy": "O 78%, Ta 20%"}, {"frequency_cm-1": 269, "symmetry": "Bu (⊥ b)", "relative_intensity": 31, "raman_active": false, "kinetic_energy": "O 71%, Ta 20%"}, {"frequency_cm-1": 272, "symmetry": "Bg", "relative_intensity": null, "raman_active": true, "kinetic_energy": "Ga 52%, O 48%"}, {"frequency_cm-1": 285, "symmetry": "Au (∥ b)", "relative_intensity": 39, "raman_active": false, "kinetic_energy": "O 55%, Ta 29%"}, {"frequency_cm-1": 287, "symmetry": "Bu (⊥ b)", "relative_intensity": 32, "raman_active": false, "kinetic_energy": "O 64%, Ga 23%"}, {"frequency_cm-1": 324, "symmetry": "Ag", "relative_intensity": null, "raman_active": true, "kinetic_energy": "O 99%"}, {"frequency_cm-1": 336, "symmetry": "Bu (⊥ b)", "relative_intensity": 29, "raman_active": false, "kinetic_energy": "O 73%, Ga 20%"}, {"frequency_cm-1": 344, "symmetry": "Au (∥ b)", "relative_intensity": 44, "raman_active": false, "kinetic_energy": "O 71%, Ta 21%"}, {"frequency_cm-1": 361, "symmetry": "Bg", "relative_intensity": null, "raman_active": true, "kinetic_energy": "O 95%"}, {"frequency_cm-1": 370, "symmetry": "Ag", "relative_intensity": null, "raman_active": true, "kinetic_energy": "O 75%, Ga 24%"}, {"frequency_cm-1": 379, "symmetry": "Au (∥ b)", "relative_intensity": 0, "raman_active": false, "kinetic_energy": "O 88%"}, {"frequency_cm-1": 398, "symmetry": "Au (∥ b)", "relative_intensity": 8, "raman_active": false, "kinetic_energy": "O 77%, Ta 20%"}, {"frequency_cm-1": 406, "symmetry": "Bu (⊥ b)", "relative_intensity": 36, "raman_active": false, "kinetic_energy": "O 75%, Ga 21%"}, {"frequency_cm-1": 411, "symmetry": "Bg", "relative_intensity": null, "raman_active": true, "kinetic_energy": "O 90%"}, {"frequency_cm-1": 424, "symmetry": "Ag", "relative_intensity": null, "raman_active": true, "kinetic_energy": "O 99%"}, {"frequency_cm-1": 442, "symmetry": "Au (∥ b)", "relative_intensity": 2, "raman_active": false, "kinetic_energy": "O 92%"}, {"frequency_cm-1": 466, "symmetry": "Bg", "relative_intensity": null, "raman_active": true, "kinetic_energy": "O 91%"}, {"frequency_cm-1": 498, "symmetry": "Ag", "relative_intensity": null, "raman_active": true, "kinetic_energy": "O 100%"}, {"frequency_cm-1": 534, "symmetry": "Bu (⊥ b)", "relative_intensity": 100, "raman_active": false, "kinetic_energy": "O 98%", "motion": "stretches Ta–O"}, {"frequency_cm-1": 558, "symmetry": "Bu (⊥ b)", "relative_intensity": 65, "raman_active": false, "kinetic_energy": "O 95%", "motion": "stretches Ta–O and Ga–O"}, {"frequency_cm-1": 575, "symmetry": "Au (∥ b)", "relative_intensity": 63, "raman_active": false, "kinetic_energy": "O 92%", "motion": "stretches Ga–O and Ta–O"}, {"frequency_cm-1": 606, "symmetry": "Bu (⊥ b)", "relative_intensity": 10, "raman_active": false, "kinetic_energy": "O 94%", "motion": "stretches Ga–O and Ta–O"}, {"frequency_cm-1": 615, "symmetry": "Bg", "relative_intensity": null, "raman_active": true, "kinetic_energy": "O 95%", "motion": "stretches Ga–O and Ta–O"}, {"frequency_cm-1": 628, "symmetry": "Ag", "relative_intensity": null, "raman_active": true, "kinetic_energy": "O 94%", "motion": "stretches Ga–O and Ta–O"}, {"frequency_cm-1": 634, "symmetry": "Bg", "relative_intensity": null, "raman_active": true, "kinetic_energy": "O 96%", "motion": "stretches Ta–O and Ga–O"}, {"frequency_cm-1": 730, "symmetry": "Au (∥ b)", "relative_intensity": 1, "raman_active": false, "kinetic_energy": "O 98%", "motion": "stretches Ta–O and Ga–O"}, {"frequency_cm-1": 800, "symmetry": "Ag", "relative_intensity": null, "raman_active": true, "kinetic_energy": "O 100%", "motion": "stretches Ta–O and Ga–O"}, {"frequency_cm-1": 900, "symmetry": "Bg", "relative_intensity": null, "raman_active": true, "kinetic_energy": "O 99%", "motion": "stretches Ta–O"}]}, "structure": {"cell": {"a": 7.081, "b": 9.457, "c": 7.555, "beta": 113.88}, "sites": [["Ba", "4e", 0, 0.3316, 0.25], ["Ga", "4e", 0, 0.6895, 0.25], ["Ta", "4a", 0, 0, 0], ["O", "4e", 0, 0.0544, 0.25], ["O", "8f", 0.0888, 0.1967, 0.599], ["O", "8f", 0.2074, 0.4324, 0.9063]], "relaxed_in": "r²SCAN", "starting_structure": "a calculated one from the Alexandria database"}, "ground_state": {"method": "r²SCAN", "program": "dft", "energy_above_hull_meV_per_atom": 19, "magnetic_order": "none"}, "notes_on_the_results": {"notes": ["The Born charges, as means over directions and each element's atoms, are 2.69 for Ba, 3.24 for Ga, 7.06 for Ta and −2.60 for O. A line's dipole needn't follow from the mean Born charges, since their principal values run from −6.13 to −1.14 for O."]}, "run_times": {"this_property": ["r²SCAN DFPT Γ-point phonons, permittivity and Born charges with their ground state (16 atoms, 45 k-points, further k-points of its own for the field's response): 48 s on 16 vCPUs (AMD EPYC)."]}}